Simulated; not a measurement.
{"formula": "Cs2YScTe4", "space_group": "P2/m", "property": "effective masses", "method": {"name": "r²SCAN+rVV10 without spin–orbit coupling or phonons, as the bare bands' conductivity masses, averaged over each edge's carriers at 300 K", "program": "The DFT code and BoltzTraP2 26.3.1", "known_error": "In our tests against HSE06 with spin–orbit coupling, r²SCAN's mean masses were 8% off for the electrons of 12 semiconductors and 13% off for the holes of nine, which were mostly too light."}, "notes": ["A carrier's mass is the harmonic mean over directions.", "The distance to the next band is the least at one k-point, among the states within 0.1 eV of the edge.", "Spin–orbit coupling on its heavy atoms can change the masses markedly.", "Coordinates of k are in the reciprocal axes of the conventional cell.", "The remaining notes are on the crystal's structure and ground state.", "The gap in r²SCAN+rVV10 is typically 20 to 30% too narrow, by our tests.", "With spin–orbit coupling a gap in r²SCAN+rVV10 is usually too narrow, so it needn't be nearer the real one than the gap without."], "values": {"electron_mass_mₑ": 0.61, "electron_masses_by_direction_mₑ": {"along b": 0.49, "at 4° from a": 0.61, "at 4° from the normal to the ab plane": 0.8}, "electron_density_of_states_mass_mₑ": 1.2, "effective_density_of_conduction_states_at_300_K_per_cm3": 3.3e+19, "conduction_bottom_at": "zone-boundary point k = (0.5, 0.5, −0.5)", "distance_to_the_next_conduction_band_eV": 0.01, "hole_mass_mₑ": 0.5, "hole_masses_by_direction_mₑ": {"along a": 0.35, "along b": 0.36, "normal to the ab plane": 2.9}, "hole_density_of_states_mass_mₑ": 1.0, "effective_density_of_valence_states_at_300_K_per_cm3": 2.7e+19, "valence_top_at": "Γ", "distance_to_the_next_valence_band_eV": 0.0}, "structure": {"cell": {"a": 7.647, "b": 4.41, "c": 9.184, "beta": 106.07}, "sites": [["Cs", "1a", 0, 0, 0], ["Cs", "1e", 0.5, 0.5, 0], ["Y", "1f", 0, 0.5, 0.5], ["Sc", "1g", 0.5, 0, 0.5], ["Te", "2m", 0.24, 0, 0.6891], ["Te", "2n", 0.2819, 0.5, 0.3158]], "relaxed_in": "r²SCAN+rVV10", "starting_structure": "a calculated one from the Alexandria database"}, "ground_state": {"method": "r²SCAN+rVV10", "program": "dft", "energy_above_hull_meV_per_atom": 9, "magnetic_order": "none"}, "notes_on_the_results": {"notes": ["The conduction band comes within 0.02 eV of its bottom at Γ too.", "Two bands meet at the valence top, to within 5 meV."]}, "run_times": {"this_property": ["r²SCAN+rVV10 single point with band energies (8 atoms, 32 k-points, bands at 52 k-points): 20 s on 4 vCPUs (Intel Xeon).", "r²SCAN+rVV10 single point with band energies, 5 runs (8 atoms, 32 k-points): from 6 s (bands at 280 k-points) to 25 s (bands at 320 k-points) on 16 vCPUs, summing to 74 s.", "BoltzTraP2, band interpolation and Boltzmann transport (8 atoms, 5 bands, 808 irreducible k-points): 21 s on 4 vCPUs (AMD EPYC).", "Together these used 22 vCPU-minutes."]}}